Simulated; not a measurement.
{"formula": "Na3GaSe3", "space_group": "P2_1/c", "property": "effective masses", "method": {"name": "r²SCAN+rVV10 without spin–orbit coupling or phonons, as the bare bands' conductivity masses, averaged over each edge's carriers at 300 K", "program": "The DFT code and BoltzTraP2 26.3.1", "known_error": "In our tests against HSE06 with spin–orbit coupling, r²SCAN's mean masses were 8% off for the electrons of 12 semiconductors and 13% off for the holes of nine, which were mostly too light."}, "notes": ["A carrier's mass is the harmonic mean over directions.", "The distance to the next band is the least at one k-point, among the states within 0.1 eV of the edge.", "Coordinates of k are in the reciprocal axes of the conventional cell.", "The remaining notes are on the crystal's structure and ground state.", "The gap in r²SCAN+rVV10 is typically 20 to 30% too narrow, by our tests."], "caution": "Some of these results are doubtful; see the notes after them.", "values": {"electron_mass_mₑ": 0.26, "electron_masses_by_direction_mₑ": {"along b": 0.25, "at 23° from a": 0.25, "at 23° from the normal to the ab plane": 0.28}, "electron_density_of_states_mass_mₑ": 0.25, "effective_density_of_conduction_states_at_300_K_per_cm3": 3.2e+18, "conduction_bottom_at": "Γ", "distance_to_the_next_conduction_band_eV": 0.61, "hole_mass_mₑ": 2.5, "hole_masses_by_direction_mₑ": {"at 28° from a": 1.4, "at 28° from the normal to the ab plane": 3.4, "along b": 4.5}, "hole_density_of_states_mass_mₑ": 3.7, "effective_density_of_valence_states_at_300_K_per_cm3": 1.8e+20, "valence_top_at": "near k = (0.39, 0, −0.31)", "distance_to_the_next_valence_band_eV": 0.0}, "structure": {"cell": {"a": 7.422, "b": 7.156, "c": 14.937, "beta": 118.9}, "sites": [["Na", "4e", 0.0603, 0.0292, 0.2836], ["Na", "4e", 0.2762, -0.0019, 0.1071], ["Na", "4e", 0.3142, 0.4975, 0.0996], ["Ga", "4e", 0.3311, 0.6425, 0.4162], ["Se", "4e", 0.0425, 0.7421, 0.9252], ["Se", "4e", 0.3437, 0.7423, 0.2686], ["Se", "4e", 0.3496, 0.203, 0.9282]], "relaxed_in": "r²SCAN+rVV10", "starting_structure": "a calculated one from the Materials Project"}, "ground_state": {"method": "r²SCAN+rVV10", "program": "dft", "energy_above_hull_meV_per_atom": 0, "magnetic_order": "none"}, "notes_on_the_results": {"notes": ["With spin–orbit coupling the valence top is at Γ, so the holes' masses may differ from these."]}, "run_times": {"this_property": ["r²SCAN+rVV10 single point with band energies, 7 runs (28 atoms, 18 k-points): from 22 s (bands at 1 k-point) to 21 min (bands at 320 k-points) on 16 vCPUs, summing to 44 min.", "BoltzTraP2, band interpolation and Boltzmann transport (28 atoms, 12 bands, 663 irreducible k-points): 11 s on 4 vCPUs (Intel Xeon).", "Together these used 12 vCPU-hours."]}}